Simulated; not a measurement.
{"formula": "Pd12Cu6Sn", "space_group": "R-3", "property": "orbital make-up of the electronic states", "method": {"name": "r²SCAN, with Löwdin's projections of the states", "program": "our DFT code", "known_error": "In our tests on 61 crystals, our DFT code and VASP agreed within 0.05 eV on a centre and 1 point on a share nine times in ten, but another choice of orbitals often changes a share by 10 to 60% of itself, and typically moves a centre by 0.1 eV, or by 0.3 for an early metal's d and 0.7 for a metal's p."}, "notes": ["Our DFT code projects the states on free atoms' orbitals, made orthogonal by Löwdin's method, and our own script averages over energy, so counts and shares are approximate.", "A shell's centre is the mean energy of the middle 80% of its filled states, over all its element's atoms, and its marks are the means around their 10% and 90% points. Its count includes its share of the bonds, so a formally empty shell has one too.", "Energies are from the Fermi level, and states are counted down to −12 eV, or −17 for Sn 5s and Sn 5p. A shell may have gaps between its marks, so its centre is a mean and needn't be a level. Weight in a distant band can pull a mark far out, and the centre too.", "Densities of states are of both spins, and are converged to about 5%, except beside narrow peaks and in dips. Those at the Fermi level are averaged over about 0.1 eV, so beside a steep edge they take in its tail.", "The rest of the states lies in shells that aren't named, such as most elements' outer s, or in no orbital, as between the atoms. Most metals' empty p shells aren't projected on, so their neighbours' counts and shares take in part of that weight.", "These states are calculated without spin–orbit coupling, which would split Sn 5p."], "structure": {"cell": {"a": 11.825, "c": 6.676}, "sites": [["Pd", "18f", 0.0128, 0.1421, 0.6628], ["Pd", "18f", 0.065, 0.5596, 0.6716], ["Cu", "18f", 0.0339, 0.2804, 0.3295], ["Sn", "3a", 0, 0, 0]], "relaxed_in": "r²SCAN", "starting_structure": "a calculated one from the Alexandria database"}, "values": {"filled_shells": {"Pd 4d": {"electrons_per_atom": 9.4, "centre_eV": -2.63, "lower_mark_eV": -4.7, "upper_mark_eV": -0.6}, "Cu 3d": {"electrons_per_atom": 9.8, "centre_eV": -2.12, "lower_mark_eV": -3.7, "upper_mark_eV": -0.9}, "Sn 5s": {"electrons_per_atom": 1.3, "centre_eV": -8.46, "lower_mark_eV": -9.3, "upper_mark_eV": -2.6}, "Sn 5p": {"electrons_per_atom": 2.5, "centre_eV": -4.31, "lower_mark_eV": -5.9, "upper_mark_eV": -1.4}}, "states_at_the_fermi_level_per_eV_per_atom": 0.54, "mean_states_per_eV_per_atom_in_ranges_from_the_fermi_level": {"−1.5 to 0 eV": 1.74, "−0.3 to 0 eV": 0.82, "0 to 0.3 eV": 0.41, "0 to 1.5 eV": 0.31}, "shares_at_the_fermi_level_percent": {"Pd 4d": 73, "Cu 3d": 9, "Sn 5p": 3, "Sn 5s": 1, "the rest": 14}, "states_at_the_fermi_level_per_eV_per_atom_of_its_element": {"Pd 4d": 0.62, "Cu 3d": 0.16, "Sn 5s": 0.074, "Sn 5p": 0.3}}, "ground_state": {"method": "r²SCAN", "program": "our DFT code", "energy_above_hull_meV_per_atom": 31, "magnetic_order": "none"}, "notes_on_the_results": {"notes": ["Within 1.5 eV of the Fermi level the density of states, per eV and atom and averaged over about 0.1 eV, is highest (2.32) at the lower end of that range. Within 1.5 eV of the Fermi level it is lowest (0.22) at +0.95 eV."]}, "run_times": {"this_property": ["Our DFT code, r²SCAN single point with density of states (19 atoms, 7×7×7 k-mesh, 12×12×12 k-mesh for the density of states): 2.0 min on 16 vCPUs (Intel Xeon)."]}}